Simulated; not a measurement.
{"formula": "C15H11NO2S", "space_group": "P-1", "property": "relaxed structure and formation energy", "method": {"name": "r²SCAN+rVV10", "program": "dft", "known_error": "On molecular and organic crystals with hydrogen in our tests, none with a Hubbard U, it put 14 formation energies 0.1 eV per atom below their measured enthalpies, and made volumes 5% too small, on average. Its competing phases and elements may have used any of our builds. Put on one zero, their energies agreed within 0.13 meV per atom in nine of ten, but about one magnetic run in fifty ended in another state."}, "notes": ["The hull is built from a list of measured and predicted phases of these elements, in the same method. Most of those were relaxed by a learned potential and then loosely by DFT, which in a few left the potential's cell as it was.", "The formation energy leaves out zero-point energy, which matters with so much hydrogen.", "The cohesive energy is relative to free atoms, and not to free molecules.", "An organic compound can lie far above the hull and still keep, since its bonds change only over high barriers.", "The groups are judged by their atoms' distances, and leave out bonds to metals.", "A label such as C1 counts that element's sites, in the structure's order.", "The formation energy is relative to graphite, H₂ molecules, O₂ molecules, N₂ molecules and orthorhombic S₈.", "Our list of phases has no other structure of this formula, so none was compared.", "In a crystal of molecules, the gap in r²SCAN+rVV10 was typically 35 to 45% narrower than by G₀W₀ in our tests."], "values": {"formation_energy_eV_per_atom": -0.107, "energy_above_hull_meV_per_atom": 209, "cohesive_energy_eV_per_atom": 5.27, "band_gap_eV": 2.56, "gap_is_direct": false, "least_direct_gap_eV": 2.63, "density_g_per_cm3": 1.49, "volume_Å3_per_atom": 9.99, "magnetic_order": "none", "covalent_groups_of_non_metals_per_formula_unit": {"C15H11NO2S": 1}, "dimensions_of_bonding": 0, "is_polar": false, "nearest_neighbours_Å": {"C–H": 1.08, "C–O": 1.21, "C–C": 1.38, "C–N": 1.41, "N–S": 1.71}, "neighbours": {"C1, C2, C3, C5, C6, C7, C9 and C13": "1 H at 1.08 to 1.09 Å and 2 C at 1.38 to 1.40 Å (C–C–C 117 to 121°)", "C4, C10 and C14": "3 C at 1.38 to 1.49 Å", "C8": "2 C at 1.40 Å (120° apart) and 1 S at 1.77 Å", "C11 and C15": "1 O at 1.21 Å, 1 N at 1.41 to 1.42 Å and 1 C at 1.48 Å", "C12": "3 H at 1.09 Å and 1 C at 1.49 Å", "H1, H2, H3, H4, H5, H6, H7, H8, H9, H10 and H11": "1 C at 1.08 to 1.09 Å", "O1 and O2": "1 C at 1.21 Å", "N": "2 C at 1.41 and 1.42 Å (112° apart) and 1 S at 1.71 Å", "S": "1 N at 1.71 Å and 1 C at 1.77 Å (N–S–C 102°)"}, "lowest_mixture_of_other_formulas": [{"formula": "C", "share_of_atoms": 0.475}, {"formula": "H2O", "space_group": "R-3", "share_of_atoms": 0.2, "formation_energy_eV_per_atom": -1.067, "structure_is_from": "the Materials Project"}, {"formula": "(NH4)2S", "space_group": "Fm-3m", "share_of_atoms": 0.138, "formation_energy_eV_per_atom": -0.377, "structure_is_from": "OQMD"}, {"formula": "CH4", "space_group": "I-43m", "share_of_atoms": 0.125, "formation_energy_eV_per_atom": -0.258, "structure_is_from": "the Materials Project"}, {"formula": "(NH4)2S5", "space_group": "P2_1/c", "share_of_atoms": 0.062, "formation_energy_eV_per_atom": -0.3, "structure_is_from": "the Materials Project"}], "energy_above_that_mixture_meV_per_atom": 209}, "structure": {"cell": {"a": 6.931, "b": 8.091, "c": 11.463, "alpha": 103.42, "beta": 100.42, "gamma": 99.89}, "sites": [["C", "2i", 0.0584, 0.2834, 0.4919], ["C", "2i", 0.0773, 0.0847, 0.2631], ["C", "2i", 0.0911, 0.9528, 0.6897], ["C", "2i", 0.1035, 0.8544, 0.5749], ["C", "2i", 0.1402, 0.5975, 0.8412], ["C", "2i", 0.1427, 0.4389, 0.8695], ["C", "2i", 0.2266, 0.3241, 0.4456], ["C", "2i", 0.2359, 0.2251, 0.3304], ["C", "2i", 0.2271, 0.7559, 0.9299], ["C", "2i", 0.2348, 0.4462, 0.9887], ["C", "2i", 0.2643, 0.3032, 0.0452], ["C", "2i", 0.2836, 0.8971, 0.5236], ["C", "2i", 0.3186, 0.762, 0.0502], ["C", "2i", 0.3205, 0.6045, 0.0773], ["C", "2i", 0.4058, 0.5686, 0.1946], ["H", "2i", 0.0527, 0.361, 0.5817], ["H", "2i", 0.0834, 0.0088, 0.1731], ["H", "2i", 0.0706, 0.5995, 0.7489], ["H", "2i", 0.076, 0.3151, 0.8012], ["H", "2i", 0.2161, 0.06, 0.7429], ["H", "2i", 0.223, 0.8766, 0.9056], ["H", "2i", 0.2453, 0.9529, 0.4465], ["H", "2i", 0.3499, 0.4315, 0.4996], ["H", "2i", 0.3379, 0.7808, 0.4877], ["H", "2i", 0.4053, 0.993, 0.5926], ["H", "2i", 0.3855, 0.8859, 0.1186], ["O", "2i", 0.2126, 0.1477, 0.9995], ["O", "2i", 0.4897, 0.67, 0.2932], ["N", "2i", 0.3689, 0.3846, 0.1687], ["S", "2i", 0.4515, 0.2745, 0.2709]], "relaxed_in": "r²SCAN+rVV10", "before_relaxation": {"source": "a measured one from the Crystallography Open Database", "space_group": "P-1", "cell": {"a": 7.219, "b": 8.318, "c": 11.537, "alpha": 103.14, "beta": 99.42, "gamma": 101.98}, "sites": [["C", "2i", 0.0585, 0.2878, 0.487], ["C", "2i", 0.0705, 0.088, 0.2651], ["C", "2i", 0.0888, 0.9487, 0.6854], ["C", "2i", 0.0981, 0.8503, 0.5736], ["C", "2i", 0.1548, 0.609, 0.8522], ["C", "2i", 0.1556, 0.4529, 0.8752], ["C", "2i", 0.2189, 0.3271, 0.4385], ["C", "2i", 0.2254, 0.2274, 0.3267], ["C", "2i", 0.2354, 0.7599, 0.9424], ["C", "2i", 0.2406, 0.454, 0.9918], ["C", "2i", 0.2644, 0.3099, 0.0431], ["C", "2i", 0.2724, 0.8934, 0.5197], ["C", "2i", 0.3202, 0.761, 0.0594], ["C", "2i", 0.3215, 0.6055, 0.0825], ["C", "2i", 0.4, 0.5646, 0.1962], ["H", "2i", 0.0551, 0.3557, 0.5624], ["H", "2i", 0.0746, 0.0192, 0.1902], ["H", "2i", 0.0989, 0.6121, 0.7745], ["H", "2i", 0.1011, 0.3511, 0.8144], ["H", "2i", 0.1924, 0.0416, 0.7281], ["H", "2i", 0.2327, 0.863, 0.9244], ["H", "2i", 0.2328, 0.9176, 0.4433], ["H", "2i", 0.3222, 0.4203, 0.481], ["H", "2i", 0.3298, 0.7983, 0.5066], ["H", "2i", 0.3657, 0.9916, 0.5749], ["H", "2i", 0.3744, 0.8628, 0.1202], ["O", "2i", 0.2141, 0.1599, 0.9948], ["O", "2i", 0.4804, 0.6592, 0.2949], ["N", "2i", 0.3616, 0.3851, 0.1665], ["S", "2i", 0.4333, 0.2731, 0.2645]]}}, "measured": ["Measured at 296 K: a = 7.219 Å, b = 8.318 Å, c = 11.537 Å, α = 103.14°, β = 99.42° and γ = 101.98° (Acta Crystallographica E, 2007; COD 2212061). The relaxed volume is 6.9% smaller. In the measured cell, the relaxed fractional coordinates put every atom but H within 0.15 Å of its measured place, and every H within 0.32 Å. A measured place of H is often rough, above all where it was found with X-rays, which hardly see H and put it too near the atom that it is bonded to."], "notes_on_the_results": {"notes": ["DFT reaches this structure both by itself and after a learned potential has taken the relaxation's first steps. No distortion of lower symmetry was looked for, except any that an order of spins or orbitals brings, so the crystal may be unstable against one.", "Its volume ends 7% smaller than in the measured structure from which it began. The calculation leaves out thermal and zero-point expansion.", "The strongest bonds, judged by their lengths, form separate C₁₅H₁₁O₂NS groups, and the shortest contact between those is H–H at 2.18 Å. Between atoms other than H it is C–O at 3.11 Å.", "No moments survive from a start with parallel spins.", "The band gap is indirect, from Γ to the zone-boundary point k = (0.5, −0.5, 0.5). The least direct gap lies at the zone-boundary point k = (0, 0.5, 0). Here k is in the reciprocal axes of the conventional cell."]}, "run_times": {"relaxation_and_ground_state": ["The learned potential PET-MAD, first guess at the structure, which DFT may not use (60 atoms): 34 s on 4 vCPUs (AMD EPYC).", "r²SCAN+rVV10 single point, 2 runs (60 atoms, 18 k-points, spin-polarised): 16 to 22 s each on 16 vCPUs.", "r²SCAN+rVV10 relaxation, 5 runs (60 atoms): from 8 s (16 k-points, 2 steps) to 52 s (72 k-points, 2 steps) on 16 vCPUs, summing to 2.4 min.", "r²SCAN+rVV10 single point with band energies, 2 runs (60 atoms, 16 k-points): 12 s (bands at 53 k-points) and 17 s (bands at 109 k-points) on 16 vCPUs (AMD EPYC).", "Together these used 59 vCPU-minutes."]}}